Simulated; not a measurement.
{"formula": "Ba2DySbO6", "space_group": "Fm-3m", "property": "point defect", "of": {"defect": "Dy vacancy"}, "method": {"name": "r²SCAN supercell at one k-point, searched from several starting structures in PBEsol, corrected for its size, and set against HSE06's band edges", "program": "VASP 6.6.1, with our DFT code for the band edges and the permittivity, and pydefect 0.10.1 for the correction", "known_error": "This sort of defect wasn't checked systematically, but donors' levels deeper than 0.1 eV were 0.4 eV from measured ones on average, and anion vacancies' 0.6 eV, and localised holes were up to 0.8 eV too deep; formation energies were 0.5 eV off for Schottky and Frenkel pairs, nearly all in halides, and a like calculation of neutral oxygen vacancies was 0.8 eV off."}, "notes": ["At a charge of −1 or above, the vacancy's holes can bond the anions around it in many ways. So further starting structures brought those anions together, or moved one towards the empty site. The most promising new structures, if any, were also relaxed in r²SCAN, and count where it finds them clearly lower. A still lower one isn't ruled out.", "Each charge's spin was chosen at a k-point that splits degenerate levels, and in PBEsol unless another came close there, so a higher one may be the true one. Only the nearest neighbours are listed, so longer bonds may be left out. HSE06 often makes so wide a gap too narrow, by a few tenths of an eV or, in the widest, by over 2 eV, so levels may lie further from one edge or both than is given, and one just inside the true gap may be missed. The edges' error also passes into the formation energies of charged states, and of those with a shallow or localised carrier.", "The remaining notes are on the crystal's structure and ground state.", "Dy is calculated as trivalent, with its 4f electrons held in the core, so their moment and levels are left out. Its PAW file is pslibrary's, regenerated with an added f projector that was set by agreement with VASP.", "The gap in r²SCAN is usually too narrow, but the 4f levels that are left out, above all Pr's and Tb's, can really lie inside a wide gap, and make the real one narrower still.", "The ground state's values with spin–orbit coupling are our DFT code's without it, plus the changes that VASP finds in r²SCAN, since our DFT code can't add it with our PAW files that hold 4f electrons in the core."], "values": {"host_band_gap_eV": 5.64, "stable_charges": [1, -2, -3], "further_charges_may_be_stable": true, "transition_levels": [{"charges": "+1/-2", "above_valence_band_eV": 1.21, "below_conduction_band_eV": 4.43}, {"charges": "-2/-3", "above_valence_band_eV": 1.27, "below_conduction_band_eV": 4.36, "kind": "hole localised at the defect"}], "formation_energy_with_fermi_level_at_valence_band_top_eV": {"+1": 3.14, "0": 4.43, "-1": 6.31, "-2": 6.77, "-3": 8.04}, "formation_energy_with_fermi_level_in_mid_gap_eV": -0.42, "growth_for_these_energies": {"favours_the_defect": "most", "chemical_potentials_from_elements_at_0_K_eV": {"Dy": -9.35}, "in_equilibrium_with": ["O₂ gas at 1000 K and 1 bar", "solid Ba₄Sb₂O₉ (structure by analogy)"]}, "opposite_growth": {"chemical_potentials_from_elements_at_0_K_eV": {"Dy": -4.82}, "in_equilibrium_with": ["solid Dy₂O₃ from the Materials Project", "solid BaDy₂O₄ from the Materials Project", "solid Ba₃Sb₄O from the Materials Project"], "adds_to_formation_energy_eV": 4.53}, "unpaired_electrons_outside_4f_shells": {"+1": 2, "-2": 1, "-3": 0}, "capture_of_a_carrier": {"charge_before": 1, "captures": "electron", "zero_phonon_line_eV": 4.35, "relaxation_energy_eV": 1.31, "mean_phonon_energy_meV": 91, "huang_rhys_factor": null, "classical_barrier_to_nonradiative_capture_eV": 1.75, "emission_peak_if_radiative_eV": 3.03, "emission_width_at_300_K_eV": 0.84}}, "structure": {"cell": {"a": 8.434}, "sites": [["Ba", "8c", 0.25, 0.25, 0.25], ["Dy", "4a", 0, 0, 0], ["Sb", "4b", 0.5, 0.5, 0.5], ["O", "24e", 0.2639, 0, 0]], "relaxed_in": "r²SCAN", "starting_structure": "a measured one from the Crystallography Open Database"}, "ground_state": {"method": "r²SCAN", "program": "our DFT code", "energy_above_hull_meV_per_atom": 0, "magnetic_order_without_4f_moments": "none"}, "notes_on_the_results": {"notes": ["Charges from +1 to −3 were calculated, in a supercell of 60 atoms whose images lie 10.3 Å apart. There, at one mean-value k-point, away from Γ, VASP relaxed 27 defect structures with PBEsol, and then, with r²SCAN, the best at each charge that the defect held. A relaxation stops, often at its first step in the second functional, once it is predicted to gain under 4 meV more in the first or 8 meV in the second, and that gain is counted. One that runs out of steps may have up to 50 meV left. The size correction (after Kumagai and Oba) uses a static permittivity of 22.", "Aligned by the mean electrostatic potential, HSE06's valence-band top lies 0.79 eV below r²SCAN's, and its conduction-band bottom 0.27 eV above r²SCAN's, whose gap is 4.58 eV with the supercell's settings. These values leave out spin–orbit coupling, which hardly changes the ground state's gap. The 4f electrons of Dy are held in the core, so any band edge, level or trapping that they would bring is left out. Unless it is said below, a deep level stays put while those edges move, so its depth changes by that edge's shift.", "The level (+1/−2) takes more than one electron at once (negative U), and there the charge 0 lies 0.08 eV higher and −1 lies 0.75 eV higher. At the level (−2/−3) the hole is localised on a single O (one with 4 Ba and 1 Sb neighbours). Its energy is taken from the orbital that it empties, in the distorted cell with that orbital filled, since r²SCAN would spread it out, and moves with the valence-band top from r²SCAN to HSE06.", "At a charge of −3, its 6 nearest O (at first 2.23 Å away) move about 0.1 Å outwards. At a charge of +1, with two unpaired electrons and 81% of the atoms' spin on two O, one O atom nearby moves 1.1 Å towards the site, and then has 1 O at 1.25 Å, while one other O atom moves 0.9 Å towards the site. At a charge of −2 the defect has the localised hole. 72% of its orbital is on one O. The O's bond to Sb, of 1.95 Å, lengthens by 0.07 Å, and its 4 bonds to Ba, of 2.76 to 2.80 Å, lengthen by between 0.09 and 0.17 Å.", "At a charge of −1 it or the atoms near it can rearrange, but the best such structure that was found misses being stable by 0.75 eV where it comes nearest: one O atom nearby moves 1.7 Å, and then has 1 O at 1.50 Å.", "At a charge of +1 the defect can capture an electron from the conduction-band bottom, which frees 4.35 eV. The atoms then move, by 5.3 amu^½ Å in mass-weighted distance, and give 1.31 eV to phonons, so the emission peaks at 3.03 eV. Of that relaxation, 0.42 eV is the correction for the cell's size, mostly for the ions' polarisation beyond it. The motion and its forces are only those within the cell. By the forces that set off that motion, the phonons' mean energy is 91 meV, and so the Huang–Rhys factor is 15. That makes the band 0.81 eV wide at half its height in the cold, and 0.84 eV at 300 K. The two states' parabolas cross 1.7 eV up, which is the classical barrier to capture without light. Any error in HSE06's gap passes into these energies. This capture is at the level (+1/0), 1.29 eV above the valence-band top and 4.35 eV below the conduction-band bottom. That isn't among the levels above, since the state at a charge of 0 misses being stable by 0.08 eV where it comes nearest. In that state, with one unpaired electron and 85% of the atoms' spin on two O, one O atom nearby moves 1.8 Å, and then has 1 O at 1.36 Å. Stiff modes rule the phonons' mean energy, and far softer ones the atoms' motion, so that Huang–Rhys factor can't be trusted. The electron is taken from its band's edge, though by this method it first traps itself in this crystal, by 0.63 eV, which would lower the zero-phonon line by as much. In our tests in GaN, this method's emission peaks were 0.15 to 0.9 eV too low.", "By this method a hole also traps itself in the perfect crystal, by 0.37 eV, so no more than the rest of its depth binds it to the defect.", "O₂ is taken as no richer than at 1000 K and 1 bar, and all else is at 0 K. With the Fermi level less than 2.96 eV below the conduction-band bottom its energy is below zero, so it would form until it had pushed the Fermi level back."]}, "run_times": {"this_property": ["Our DFT code, r²SCAN single point (10 atoms, 4×4×4 k-mesh): 7 s on 4 vCPUs (Intel Xeon Platinum 8488C).", "Our DFT code, HSE06 single point with band energies (10 atoms, 4×4×4 k-mesh, bands at 1 k-point): 17 s on 16 vCPUs (Intel Xeon).", "Our DFT code, r²SCAN single point with band energies (10 atoms, 5×5×5 k-mesh, bands at 4 k-points): 6 s on 4 vCPUs (Intel Xeon).", "Our DFT code, r²SCAN DFPT Γ-point phonons, permittivity and Born charges with their ground state (10 atoms, 4×4×4 k-mesh, 4×4×4 k-mesh for the field's response in a reduced basis, 8×8×8 k-mesh for the sum of the electric susceptibility): 5.1 min on 4 vCPUs (Intel Xeon 6975P-C).", "pydefect, finite-size charge corrections, 31 runs: 1 to 3 s each on 4 vCPUs, summing to 65 s.", "Its runs, timed or not, include those on the perfect crystal, and any on an element, but not those behind its hull of competing phases."]}}